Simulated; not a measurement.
{"formula": "La3Zn2Sb3O14", "space_group": "R-3m", "property": "orbital make-up of the electronic states", "method": {"name": "r²SCAN, with Löwdin's projections of the states", "program": "our DFT code", "known_error": "In our tests on 61 crystals, our DFT code and VASP agreed within 0.05 eV on a centre and 1 point on a share nine times in ten, but another choice of orbitals often changes a share by 10 to 60% of itself, and typically moves a centre by 0.1 eV, or by 0.3 for an early metal's d and 0.7 for a metal's p."}, "notes": ["Our DFT code projects the states on free atoms' orbitals, made orthogonal by Löwdin's method, and our own script averages over energy, so counts and shares are approximate.", "A shell's centre is the mean energy of the middle 80% of its filled states, over all its element's atoms, and its marks are the means around their 10% and 90% points. Its count includes its share of the bonds, so a formally empty shell has one too.", "What a shell has below the lowest energy that is counted, as in the 2s bands of N, O and F, is left out, so its count can be short.", "In our tests against measurement (in arXiv:1505.05245 and arXiv:2007.11150), r²SCAN put the d states of Zn and Cd 1.6 to 3.2 eV too high.", "Energies are from the valence-band top, and states are counted down to −12 eV, or −17 for Zn 3d and Sb 5s. A shell may have gaps between its marks, so its centre is a mean and needn't be a level. Weight in a distant band can pull a mark far out, and the centre too.", "The shares of the highest filled and the lowest empty state are means over any states that are degenerate with them. Those within 0.3 eV can differ, since a flatter band nearby can outweigh that state.", "The d shell of La is wide enough to take in part of the neighbours' states, so its weight in the filled states can be too high.", "The f shell of La is empty in the free atom, so its count is mixed in from other states, and its weight in the filled states depends much on the projection.", "These states are calculated without spin–orbit coupling, which would split Sb 5p.", "The remaining notes are on the crystal's structure and ground state.", "The gap in r²SCAN is typically 20 to 30% too narrow, by our tests."], "caution": "Some of these results are doubtful; see the notes after them.", "structure": {"cell": {"a": 7.55, "c": 17.551}, "sites": [["La", "9d", 0.5, 0, 0.5], ["Zn", "3a", 0, 0, 0], ["Zn", "3b", 0, 0, 0.5], ["Sb", "9e", 0.5, 0, 0], ["O", "6c", 0, 0, 0.1073], ["O", "18h", 0.1296, 0.8704, 0.6871], ["O", "18h", 0.1442, 0.8558, 0.4428]], "relaxed_in": "r²SCAN", "starting_structure": "a guess, made by putting other elements into another crystal's structure, and relaxing or resizing it with learned potentials"}, "values": {"filled_shells": {"La 5d": {"electrons_per_atom": 1.1, "centre_eV": -2.48, "lower_mark_eV": -4.7, "upper_mark_eV": -1.1}, "La 4f": {"electrons_per_atom": 0.2, "centre_eV": -1.48, "lower_mark_eV": -3.8, "upper_mark_eV": -0.7}, "Zn 3d": {"electrons_per_atom": 9.9, "centre_eV": -4.32, "lower_mark_eV": -5.2, "upper_mark_eV": -2.2}, "Sb 5s": {"electrons_per_atom": 0.7, "centre_eV": -7.95, "lower_mark_eV": -9.2, "upper_mark_eV": -4.8}, "Sb 5p": {"electrons_per_atom": 1.1, "centre_eV": -4.6, "lower_mark_eV": -6.6, "upper_mark_eV": -2.6}, "O 2p": {"electrons_per_atom": 5.0, "centre_eV": -2.19, "lower_mark_eV": -5.2, "upper_mark_eV": -0.7}}, "shares_within_0.3_eV_of_the_valence_band_top_percent": {"O 2p": 81, "Zn 3d": 14, "La 5d": 1, "La 4f": 1, "the rest": 3}, "shares_within_0.3_eV_of_the_conduction_band_bottom_percent": {"Sb 5s": 31, "O 2p": 26, "La 5d": 1, "the rest": 41}, "shares_of_the_highest_filled_state_percent": {"O 2p": 85, "Zn 3d": 12, "La 5d": 1, "the rest": 2}, "shares_of_the_lowest_empty_state_percent": {"Sb 5s": 30, "O 2p": 23, "La 5d": 1, "Zn 3d": 1, "the rest": 46}}, "ground_state": {"method": "r²SCAN", "program": "our DFT code", "energy_above_hull_meV_per_atom": 0, "magnetic_order": "none"}, "notes_on_the_results": {"notes": ["The rest of the states lies in shells that aren't named, such as most elements' outer s, or in no orbital, as between the atoms. At the conduction-band bottom it is so large that the named shells are a poor description. Most metals' empty p shells aren't projected on, so their neighbours' counts and shares take in part of that weight."]}, "run_times": {"this_property": ["Our DFT code, r²SCAN single point with density of states (22 atoms, 4×4×4 k-mesh, 9×9×9 k-mesh for the density of states): 25 s on 16 vCPUs (AMD EPYC)."]}}